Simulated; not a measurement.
{"formula": "CrCoP2", "space_group": "Pmc2_1", "property": "altermagnetism and spin splitting", "method": {"name": "r²SCAN", "program": "dft", "known_error": "Its classing of a given order agreed with a second analysis for all 137 antiferromagnets in our tests, so it is as sure as the calculated order and structure."}, "notes": ["The remaining notes are on the crystal's structure and ground state.", "r²SCAN puts the magnetic metals Cr, Fe and Co too low in energy beside many of their compounds, so one that has been made can seem unstable, most of all where that element is among its competing phases.", "r²SCAN can give a metal moments that are too large, or that the real one lacks, and can choose the wrong order."], "values": {"is_altermagnet": false, "largest_spin_moment_within_a_sphere_μB": 1.64, "best_other_order_less_best_altermagnet_meV_per_magnetic_atom": -190}, "structure": {"cell": {"a": 3.195, "b": 5.767, "c": 5.205}, "sites": [["Cr", "2a", 0, 0.0501, 0], ["Co", "2b", 0.5, 0.4504, 0.0031], ["P", "2a", 0, 0.3317, 0.3135], ["P", "2b", 0.5, 0.1884, 0.69]], "relaxed_in": "r²SCAN", "starting_structure": "a calculated one, made by putting other elements into a structure from the Materials Project or the Crystallography Open Database and relaxing it with the learned potential PET-OMat"}, "ground_state": {"method": "r²SCAN", "program": "dft", "energy_above_hull_meV_per_atom": 33, "magnetic_order": "antiferromagnetic"}, "notes_on_the_results": {"notes": ["In the calculated order, spins are parallel out to 2.67 Å, and opposed in all of the Cr–Cr pairs at 3.19 Å and in all at 4.16 Å. The real crystal's pattern can be another.", "It isn't an altermagnet, since a translation takes one spin's atoms to the other's, which makes the two spins' bands the same at every k-point. Of the orders that were searched, the best altermagnet lies 190 meV per Cr higher. That compares the best order of each sort on the structure and k-points of the search's rougher runs, and so leaves out what each gains by relaxing."]}}